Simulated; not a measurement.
{"material": "amorphous B₂O₃ on GaAs", "family": "amorphous insulators on silicon, germanium and other cubic channels", "design": {"channel": "GaAs", "host": "B", "guest": null, "share": 0.1, "nitrogen": 0}, "what": "one periodic stack of amorphous B₂O₃ and GaAs(001), with two interfaces", "formula": "Ga48As40B66O111", "method": "A stack is periodic, with two abrupt interfaces on GaAs(001), and has no native oxide, interlayer, hydrogen or fixed charge. Both of the channel's faces end in Ga. The insulator has just enough extra anions to take the electrons of the faces' cut bonds. The insulator was melted and quenched between the faces by the learned potential PET-MAD, with every mass set to 25 u, under restraints that keep the channel whole, its back bonds free of anions, the anions apart and the film unpolarised. Then r²SCAN relaxed it for up to about eight steps at one k-point, with the channel's inner planes held, and lined up the two sides by the potentials at their atoms. The insulator's edges are medians over 6 cells of the glass alone, which PET-MAD quenched and r²SCAN relaxed. They are from PBE0 with 1/ε∞ of exact exchange, in one snapshot of PET-MAD's zero-point and 300 K vibrations. The channel's edges are HSE06's at r²SCAN's lattice, with the valence edge raised as spin–orbit coupling raises r²SCAN's. The code is our DFT code, but for the channel's lattice and spin–orbit shift and the glass's ε∞, which are VASP's.", "check_against_measurements": {"summary": "This method failed its check, against internal photoemission from one group on 12 channels and photoemission from seven groups on silicon. Between channels, a change in the insulator's conduction edge over the channel's valence edge was 0.68 eV off (root mean square), where 0.5 was allowed and predicting no change gives 0.70. A change of insulator was 0.69 eV off for electrons, against 0.64, and 0.87 for holes, against 0.92. Without silica, both were about twice as far off as predicting no change. Against internal photoemission, the conduction edges of insulators other than silica lay 0.5 eV too low on silicon, on average, and 0.5 eV too high on germanium. Barriers for holes were 0.7 eV too high on average, and Al₂O₃'s and HfO₂'s on silicon 0.9 to 2.3 eV too high. Nine of the alloy channels weren't compared, SiGe among them. The channel's gap, which the barrier for electrons subtracts, is unchecked, as are the density, the permittivity and the bonds.", "properties": {}}, "caveats": ["The potential feels no long-range field, and it sets where the ions near the interface end up, and so the interface's dipole. Melting eight pairs again in r²SCAN moved their mean barriers by up to 0.7 eV, and the standard errors leave that out.", "A stack has a gap if r²SCAN gives it over 0.3 eV at its one k-point. The others are averaged in, and the mean is unsound if they are the majority.", "By our own rule, a cell is partly crystallised if its cations' strongest Bragg peak is over half a perfect crystal's. Glassy ones have 0.15 to 0.4 of it, and some lie between.", "The hybrid's gaps of these glasses can miss those of real films by about 2 eV either way. Silica's is 9.9 eV against a measured 8.9 (Afanas'ev and Stesmans, 2000)."], "this_stack": {"electron_barrier_ev": 4.214, "hole_barrier_ev": 4.938, "r2scan_gap_at_one_k_point_ev": 1.946}, "mean_of_all_stacks": {"electron_barrier_ev": 3.927, "hole_barrier_ev": 5.225, "percent_with_a_gap": 100.0}, "partly_crystallised": false, "strongest_bragg_peak_of_the_cations": 0.129, "mean_atom_of_the_channel_faces": {"bonds_to_insulator_anions": 2.0, "bonds_to_insulator_cations": 0.0, "bonds_along_the_face": 0.0, "share_with_under_four_bonds": 0.0}, "largest_force_left_ev_angstrom": 0.127, "quench_ps": 14.1, "structure_from_learned_potential": {"lattice_angstrom": [[11.336, 0.0, 0.0], [0.0, 11.336, 0.0], [0.0, 0.0, 34.801]], "sites_fractional": [["Ga", 0.999, 0.0096, 0.4073], ["Ga", 0.2335, 0.2205, 0.4002], ["Ga", 0.0282, 0.5395, 0.4138], ["Ga", 0.2341, 0.7419, 0.4053], ["Ga", 0.5029, 0.9975, 0.4033], ["Ga", 0.7728, 0.2574, 0.4072], ["Ga", 0.5181, 0.5212, 0.4058], ["Ga", 0.7432, 0.7377, 0.3984], ["As", 0.1236, 0.3809, 0.3703], ["As", 0.3736, 0.1141, 0.3628], ["As", 0.1149, 0.8744, 0.3663], ["As", 0.3772, 0.6291, 0.3661], ["As", 0.6311, 0.3764, 0.3687], ["As", 0.8731, 0.1224, 0.3643], ["As", 0.6211, 0.8715, 0.3628], ["As", 0.8816, 0.6136, 0.3656], ["Ga", 0.0015, 0.2527, 0.3267], ["Ga", 0.2406, 0.9924, 0.3247], ["Ga", 0.9964, 0.7486, 0.3256], ["Ga", 0.2525, 0.4975, 0.3272], ["Ga", 0.5021, 0.2521, 0.3265], ["Ga", 0.7498, 0.9991, 0.3246], ["Ga", 0.496, 0.7475, 0.3239], ["Ga", 0.751, 0.4964, 0.3255], ["As", 0.125, 0.125, 0.285], ["As", 0.375, 0.375, 0.285], ["As", 0.125, 0.625, 0.285], ["As", 0.375, 0.875, 0.285], ["As", 0.625, 0.125, 0.285], ["As", 0.875, 0.375, 0.285], ["As", 0.625, 0.625, 0.285], ["As", 0.875, 0.875, 0.285], ["Ga", 0.0, 0.0, 0.2443], ["Ga", 0.25, 0.25, 0.2443], ["Ga", 0.0, 0.5, 0.2443], ["Ga", 0.25, 0.75, 0.2443], ["Ga", 0.5, 0.0, 0.2443], ["Ga", 0.75, 0.25, 0.2443], ["Ga", 0.5, 0.5, 0.2443], ["Ga", 0.75, 0.75, 0.2443], ["As", 0.125, 0.375, 0.2036], ["As", 0.375, 0.125, 0.2036], ["As", 0.125, 0.875, 0.2036], ["As", 0.375, 0.625, 0.2036], ["As", 0.625, 0.375, 0.2036], ["As", 0.875, 0.125, 0.2036], ["As", 0.625, 0.875, 0.2036], ["As", 0.875, 0.625, 0.2036], ["Ga", 0.0, 0.25, 0.1629], ["Ga", 0.25, 0.0, 0.1629], ["Ga", 0.0, 0.75, 0.1629], ["Ga", 0.25, 0.5, 0.1629], ["Ga", 0.5, 0.25, 0.1629], ["Ga", 0.75, 0.0, 0.1629], ["Ga", 0.5, 0.75, 0.1629], ["Ga", 0.75, 0.5, 0.1629], ["As", 0.125, 0.125, 0.1222], ["As", 0.375, 0.375, 0.1222], ["As", 0.125, 0.625, 0.1222], ["As", 0.375, 0.875, 0.1222], ["As", 0.625, 0.125, 0.1222], ["As", 0.875, 0.375, 0.1222], ["As", 0.625, 0.625, 0.1222], ["As", 0.875, 0.875, 0.1222], ["Ga", 0.0008, 0.9988, 0.0827], ["Ga", 0.2486, 0.2544, 0.0811], ["Ga", 0.0038, 0.4966, 0.0806], ["Ga", 0.2509, 0.7492, 0.0828], ["Ga", 0.5083, 0.9948, 0.0827], ["Ga", 0.7471, 0.253, 0.0825], ["Ga", 0.4997, 0.5011, 0.0803], ["Ga", 0.7527, 0.7468, 0.0789], ["As", 0.1357, 0.3833, 0.0377], ["As", 0.3854, 0.1255, 0.0448], ["As", 0.1194, 0.8672, 0.043], ["As", 0.374, 0.63, 0.0413], ["As", 0.6257, 0.3723, 0.0387], ["As", 0.8761, 0.1288, 0.045], ["As", 0.6323, 0.883, 0.0377], ["As", 0.8778, 0.6133, 0.0388], ["Ga", 0.0082, 0.2446, 0.0052], ["Ga", 0.2748, 0.9761, 0.0137], ["Ga", 0.0119, 0.7282, 0.9983], ["Ga", 0.234, 0.5396, 0.9957], ["Ga", 0.514, 0.2302, 0.0002], ["Ga", 0.7494, 0.0273, 0.999], ["Ga", 0.4964, 0.7573, 0.0016], ["Ga", 0.7766, 0.467, 0.9974], ["O", 0.2834, 0.174, 0.4595], ["O", 0.6632, 0.2595, 0.5787], ["O", 0.3691, 0.9591, 0.6961], ["O", 0.3571, 0.167, 0.6922], ["B", 0.4611, 0.8817, 0.6919], ["O", 0.7112, 0.5094, 0.5409], ["B", 0.6069, 0.3466, 0.599], ["B", 0.0852, 0.0133, 0.5962], ["O", 0.5633, 0.928, 0.6782], ["O", 0.1213, 0.6358, 0.9778], ["B", 0.519, 0.6701, 0.7053], ["B", 0.7738, 0.6912, 0.8371], ["O", 0.4264, 0.2489, 0.9575], ["B", 0.3931, 0.8717, 0.461], ["B", 0.2191, 0.479, 0.5216], ["B", 0.968, 0.3566, 0.4582], ["O", 0.8787, 0.6863, 0.8563], ["O", 0.5881, 0.0704, 0.786], ["B", 0.4665, 0.6173, 0.8974], ["O", 0.5997, 0.1262, 0.4149], ["O", 0.2728, 0.3165, 0.6509], ["B", 0.8718, 0.281, 0.9411], ["B", 0.0889, 0.5136, 0.8901], ["O", 0.3074, 0.8489, 0.4354], ["O", 0.8495, 0.5396, 0.5902], ["O", 0.6911, 0.239, 0.459], ["B", 0.8438, 0.903, 0.4561], ["B", 0.2985, 0.571, 0.5779], ["O", 0.7632, 0.968, 0.8035], ["B", 0.9415, 0.5818, 0.7087], ["O", 0.9682, 0.6127, 0.7455], ["B", 0.049, 0.5357, 0.6481], ["B", 0.994, 0.9734, 0.6941], ["B", 0.1225, 0.0432, 0.958], ["B", 0.7283, 0.6085, 0.715], ["B", 0.1162, 0.8525, 0.65], ["B", 0.7361, 0.4523, 0.5084], ["O", 0.766, 0.2463, 0.9275], ["O", 0.6982, 0.4351, 0.8053], ["O", 0.4892, 0.2002, 0.4705], ["O", 0.4057, 0.6211, 0.4791], ["B", 0.4378, 0.4767, 0.6862], ["O", 0.3901, 0.9235, 0.9139], ["O", 0.0209, 0.6236, 0.81], ["O", 0.1986, 0.7654, 0.6514], ["B", 0.1152, 0.0907, 0.53], ["B", 0.4275, 0.7071, 0.5055], ["O", 0.5707, 0.272, 0.8062], ["O", 0.7157, 0.518, 0.953], ["O", 0.5892, 0.6824, 0.968], ["B", 0.286, 0.7582, 0.6241], ["B", 0.03, 0.356, 0.8045], ["O", 0.7723, 0.9221, 0.6774], ["O", 0.6797, 0.1578, 0.5201], ["O", 0.1255, 0.1114, 0.4259], ["O", 0.0036, 0.4268, 0.886], ["O", 0.684, 0.7573, 0.8526], ["O", 0.0926, 0.0073, 0.5569], ["O", 0.4124, 0.3647, 0.6988], ["O", 0.9805, 0.2486, 0.8127], ["O", 0.3767, 0.2108, 0.8935], ["O", 0.4367, 0.4473, 0.4439], ["B", 0.7422, 0.5008, 0.5791], ["B", 0.6813, 0.8609, 0.8721], ["B", 0.7983, 0.0071, 0.8389], ["O", 0.8424, 0.8143, 0.4299], ["B", 0.1755, 0.1095, 0.4619], ["B", 0.6814, 0.3164, 0.8023], ["O", 0.1051, 0.1384, 0.98], ["O", 0.5731, 0.5768, 0.9092], ["O", 0.7679, 0.9047, 0.4874], ["O", 0.647, 0.1458, 0.9758], ["O", 0.6603, 0.8546, 0.6245], ["O", 0.0466, 0.9651, 0.943], ["O", 0.0681, 0.6225, 0.8757], ["B", 0.6663, 0.8989, 0.6609], ["O", 0.1198, 0.2079, 0.5389], ["O", 0.7839, 0.3402, 0.5101], ["B", 0.6221, 0.1749, 0.5546], ["O", 0.1291, 0.2571, 0.8778], ["B", 0.4262, 0.4381, 0.616], ["B", 0.5401, 0.1544, 0.8091], ["B", 0.0355, 0.3121, 0.8945], ["O", 0.3663, 0.1096, 0.5175], ["B", 0.339, 0.9278, 0.9481], ["O", 0.0008, 0.6239, 0.6263], ["O", 0.5271, 0.1089, 0.5635], ["O", 0.0252, 0.5298, 0.6866], ["O", 0.4473, 0.7661, 0.7028], ["O", 0.2468, 0.0066, 0.958], ["B", 0.3654, 0.9637, 0.6096], ["O", 0.4395, 0.7345, 0.8933], ["O", 0.8461, 0.0144, 0.9579], ["O", 0.6352, 0.633, 0.4274], ["O", 0.9754, 0.4371, 0.7818], ["O", 0.8302, 0.7363, 0.6143], ["O", 0.6693, 0.4482, 0.6052], ["B", 0.0889, 0.3032, 0.5169], ["O", 0.4035, 0.8205, 0.497], ["O", 0.0704, 0.2709, 0.6591], ["B", 0.6877, 0.0105, 0.7762], ["O", 0.0225, 0.2823, 0.4849], ["O", 0.2884, 0.2389, 0.8336], ["B", 0.4219, 0.0692, 0.5503], ["O", 0.9169, 0.8221, 0.9697], ["B", 0.3773, 0.1913, 0.8548], ["O", 0.7053, 0.9815, 0.7388], ["O", 0.4948, 0.3367, 0.6118], ["O", 0.7749, 0.2405, 0.7987], ["O", 0.3621, 0.4698, 0.5847], ["O", 0.9123, 0.968, 0.7235], ["O", 0.7698, 0.944, 0.8709], ["O", 0.128, 0.4566, 0.6334], ["O", 0.7539, 0.6352, 0.8031], ["O", 0.5842, 0.8919, 0.8935], ["B", 0.7213, 0.5338, 0.7847], ["O", 0.3791, 0.8729, 0.9815], ["B", 0.0534, 0.154, 0.6514], ["O", 0.1407, 0.6385, 0.4284], ["O", 0.4709, 0.5607, 0.7119], ["O", 0.6398, 0.6814, 0.7022], ["O", 0.1351, 0.053, 0.4927], ["O", 0.6448, 0.6948, 0.5834], ["O", 0.3615, 0.9887, 0.5711], ["O", 0.5758, 0.1916, 0.9128], ["B", 0.7959, 0.9569, 0.7146], ["B", 0.715, 0.7628, 0.6073], ["B", 0.3646, 0.0602, 0.6744], ["B", 0.2988, 0.5128, 0.9192], ["B", 0.6807, 0.6121, 0.4641], ["B", 0.4594, 0.2157, 0.9217], ["O", 0.1056, 0.9113, 0.6155], ["B", 0.9906, 0.5575, 0.779], ["O", 0.7035, 0.4972, 0.4733], ["O", 0.9703, 0.2518, 0.9209], ["O", 0.8857, 0.3369, 0.9768], ["O", 0.1235, 0.4115, 0.5294], ["B", 0.3474, 0.281, 0.68], ["O", 0.3354, 0.5124, 0.9563], ["O", 0.4329, 0.5066, 0.6481], ["B", 0.9874, 0.6419, 0.8468], ["O", 0.0639, 0.1184, 0.6139], ["O", 0.3657, 0.8486, 0.6204], ["O", 0.8657, 0.106, 0.8421], ["O", 0.3654, 0.0566, 0.6348], ["B", 0.5853, 0.1812, 0.4484], ["O", 0.2394, 0.5775, 0.5438], ["B", 0.7016, 0.8162, 0.5017], ["O", 0.9079, 0.3038, 0.4293], ["B", 0.8922, 0.6329, 0.6103], ["B", 0.1563, 0.3475, 0.6477], ["O", 0.9197, 0.994, 0.4521], ["O", 0.3756, 0.5409, 0.8902], ["O", 0.4593, 0.1234, 0.8362], ["O", 0.1853, 0.4813, 0.9105], ["O", 0.7062, 0.7016, 0.4878], ["B", 0.8725, 0.1996, 0.8172], ["O", 0.4759, 0.9555, 0.4527], ["O", 0.1397, 0.3734, 0.8195], ["O", 0.2937, 0.4448, 0.4925], ["B", 0.4761, 0.8453, 0.8997], ["B", 0.9336, 0.9327, 0.9564], ["B", 0.3793, 0.5045, 0.4725], ["O", 0.6337, 0.8343, 0.5334], ["O", 0.9854, 0.4743, 0.4592], ["B", 0.5857, 0.7369, 0.552], ["B", 0.3842, 0.1585, 0.483], ["O", 0.7133, 0.5339, 0.7456], ["O", 0.0207, 0.0837, 0.6809], ["O", 0.0483, 0.8736, 0.6816], ["B", 0.1855, 0.2898, 0.8444], ["O", 0.2984, 0.661, 0.6028], ["B", 0.7236, 0.245, 0.4978], ["B", 0.626, 0.5934, 0.9445], ["O", 0.4886, 0.6793, 0.5388], ["O", 0.8312, 0.6076, 0.6945], ["B", 0.6654, 0.1926, 0.9384]]}, "structure_after_r2scan": {"lattice_angstrom": [[11.336, 0.0, 0.0], [0.0, 11.336, 0.0], [0.0, 0.0, 34.801]], "sites_fractional": [["Ga", 0.9892, 0.0042, 0.4067], ["Ga", 0.2276, 0.2204, 0.4028], ["Ga", 0.0266, 0.5374, 0.4128], ["Ga", 0.2327, 0.7405, 0.4068], ["Ga", 0.519, 0.0102, 0.406], ["Ga", 0.7545, 0.2424, 0.4034], ["Ga", 0.5116, 0.5175, 0.4043], ["Ga", 0.7442, 0.7348, 0.3991], ["As", 0.1231, 0.3791, 0.3705], ["As", 0.3758, 0.1172, 0.3664], ["As", 0.1139, 0.8734, 0.3674], ["As", 0.3746, 0.631, 0.3659], ["As", 0.6266, 0.3763, 0.3673], ["As", 0.8744, 0.1225, 0.3625], ["As", 0.6264, 0.8764, 0.3645], ["As", 0.8821, 0.6151, 0.3649], ["Ga", 0.003, 0.254, 0.3261], ["Ga", 0.2433, 0.9933, 0.3263], ["Ga", 0.997, 0.7494, 0.3253], ["Ga", 0.2521, 0.4982, 0.3271], ["Ga", 0.4993, 0.2517, 0.3263], ["Ga", 0.7505, 0.9988, 0.3237], ["Ga", 0.4979, 0.7505, 0.325], ["Ga", 0.7508, 0.4973, 0.3253], ["As", 0.125, 0.125, 0.285], ["As", 0.375, 0.375, 0.285], ["As", 0.125, 0.625, 0.285], ["As", 0.375, 0.875, 0.285], ["As", 0.625, 0.125, 0.285], ["As", 0.875, 0.375, 0.285], ["As", 0.625, 0.625, 0.285], ["As", 0.875, 0.875, 0.285], ["Ga", 0.0, 0.0, 0.2443], ["Ga", 0.25, 0.25, 0.2443], ["Ga", 0.0, 0.5, 0.2443], ["Ga", 0.25, 0.75, 0.2443], ["Ga", 0.5, 0.0, 0.2443], ["Ga", 0.75, 0.25, 0.2443], ["Ga", 0.5, 0.5, 0.2443], ["Ga", 0.75, 0.75, 0.2443], ["As", 0.125, 0.375, 0.2036], ["As", 0.375, 0.125, 0.2036], ["As", 0.125, 0.875, 0.2036], ["As", 0.375, 0.625, 0.2036], ["As", 0.625, 0.375, 0.2036], ["As", 0.875, 0.125, 0.2036], ["As", 0.625, 0.875, 0.2036], ["As", 0.875, 0.625, 0.2036], ["Ga", 0.0, 0.25, 0.1629], ["Ga", 0.25, 0.0, 0.1629], ["Ga", 0.0, 0.75, 0.1629], ["Ga", 0.25, 0.5, 0.1629], ["Ga", 0.5, 0.25, 0.1629], ["Ga", 0.75, 0.0, 0.1629], ["Ga", 0.5, 0.75, 0.1629], ["Ga", 0.75, 0.5, 0.1629], ["As", 0.125, 0.125, 0.1222], ["As", 0.375, 0.375, 0.1222], ["As", 0.125, 0.625, 0.1222], ["As", 0.375, 0.875, 0.1222], ["As", 0.625, 0.125, 0.1222], ["As", 0.875, 0.375, 0.1222], ["As", 0.625, 0.625, 0.1222], ["As", 0.875, 0.875, 0.1222], ["Ga", 0.999, 0.0001, 0.0826], ["Ga", 0.2471, 0.2551, 0.0814], ["Ga", 0.002, 0.497, 0.0806], ["Ga", 0.2505, 0.7495, 0.0828], ["Ga", 0.508, 0.9937, 0.0828], ["Ga", 0.7467, 0.2532, 0.0824], ["Ga", 0.4995, 0.501, 0.0806], ["Ga", 0.7521, 0.7469, 0.0791], ["As", 0.1325, 0.382, 0.0376], ["As", 0.3826, 0.1251, 0.0456], ["As", 0.1172, 0.8676, 0.0431], ["As", 0.3727, 0.6281, 0.0414], ["As", 0.6234, 0.3724, 0.0389], ["As", 0.8726, 0.1276, 0.044], ["As", 0.6302, 0.8803, 0.0373], ["As", 0.8754, 0.6139, 0.0387], ["Ga", 0.0045, 0.2444, 0.0048], ["Ga", 0.2703, 0.9798, 0.0141], ["Ga", 0.0097, 0.7303, 0.9987], ["Ga", 0.229, 0.539, 0.997], ["Ga", 0.5072, 0.2315, 0.0016], ["Ga", 0.7424, 0.0267, 0.9988], ["Ga", 0.4916, 0.7569, 0.0015], ["Ga", 0.7703, 0.4703, 0.9975], ["O", 0.2511, 0.1936, 0.4621], ["O", 0.6192, 0.264, 0.5917], ["O", 0.3215, 0.9854, 0.6967], ["O", 0.319, 0.1936, 0.6928], ["B", 0.4159, 0.9105, 0.6955], ["O", 0.7259, 0.5694, 0.5469], ["B", 0.5608, 0.3649, 0.6022], ["B", 0.0427, 0.0351, 0.5966], ["O", 0.5223, 0.9601, 0.6868], ["O", 0.1209, 0.6392, 0.9783], ["B", 0.474, 0.6995, 0.7086], ["B", 0.7661, 0.6928, 0.8483], ["O", 0.4146, 0.2517, 0.9599], ["B", 0.397, 0.8741, 0.4595], ["B", 0.2042, 0.4926, 0.5189], ["B", 0.9376, 0.3516, 0.4588], ["O", 0.8749, 0.6989, 0.865], ["O", 0.5819, 0.0872, 0.7916], ["B", 0.4488, 0.5956, 0.8952], ["O", 0.6205, 0.1415, 0.4234], ["O", 0.2207, 0.3405, 0.6549], ["B", 0.8582, 0.2807, 0.9425], ["B", 0.0757, 0.4963, 0.8949], ["O", 0.3144, 0.8542, 0.4325], ["O", 0.7855, 0.5587, 0.6124], ["O", 0.6384, 0.2875, 0.4698], ["B", 0.8348, 0.8904, 0.4592], ["B", 0.2687, 0.5946, 0.5758], ["O", 0.752, 0.979, 0.8098], ["B", 0.8933, 0.5992, 0.7215], ["O", 0.9175, 0.6159, 0.7593], ["B", 0.999, 0.5635, 0.6597], ["B", 0.9629, 0.9951, 0.6946], ["B", 0.1151, 0.0398, 0.9582], ["B", 0.6805, 0.6481, 0.7255], ["B", 0.0818, 0.8732, 0.65], ["B", 0.7117, 0.4936, 0.5171], ["O", 0.7484, 0.2548, 0.9303], ["O", 0.6007, 0.4631, 0.8068], ["O", 0.4533, 0.1931, 0.4604], ["O", 0.4036, 0.625, 0.4786], ["B", 0.39, 0.5056, 0.6893], ["O", 0.3521, 0.8771, 0.914], ["O", 0.0026, 0.5987, 0.8206], ["O", 0.1618, 0.7839, 0.6498], ["B", 0.0873, 0.1058, 0.5309], ["B", 0.4206, 0.7126, 0.5051], ["O", 0.5359, 0.2728, 0.8199], ["O", 0.7016, 0.5276, 0.9552], ["O", 0.5621, 0.6902, 0.961], ["B", 0.2499, 0.7808, 0.6225], ["B", 0.0023, 0.3377, 0.8062], ["O", 0.7316, 0.9548, 0.6805], ["O", 0.6278, 0.1876, 0.5279], ["O", 0.1089, 0.1124, 0.4261], ["O", 0.9937, 0.4106, 0.8853], ["O", 0.677, 0.765, 0.8602], ["O", 0.051, 0.0265, 0.5575], ["O", 0.3626, 0.3942, 0.7018], ["O", 0.934, 0.2438, 0.8177], ["O", 0.3572, 0.2019, 0.8973], ["O", 0.4247, 0.4504, 0.4427], ["B", 0.7054, 0.5345, 0.5846], ["B", 0.6556, 0.8688, 0.8782], ["B", 0.7561, 0.0305, 0.8458], ["O", 0.8336, 0.7898, 0.4377], ["B", 0.1481, 0.1206, 0.4633], ["B", 0.6257, 0.3474, 0.8117], ["O", 0.1012, 0.1364, 0.9799], ["O", 0.5507, 0.5523, 0.9104], ["O", 0.7656, 0.9006, 0.4923], ["O", 0.6354, 0.142, 0.9763], ["O", 0.6073, 0.8828, 0.6315], ["O", 0.0374, 0.964, 0.9429], ["O", 0.0523, 0.6102, 0.8857], ["B", 0.6212, 0.9309, 0.6672], ["O", 0.1058, 0.2221, 0.5396], ["O", 0.7225, 0.3754, 0.5252], ["B", 0.5802, 0.1884, 0.5641], ["O", 0.106, 0.2321, 0.8768], ["B", 0.3843, 0.4648, 0.6196], ["B", 0.5236, 0.1526, 0.8183], ["B", 0.0186, 0.2941, 0.8942], ["O", 0.3525, 0.1322, 0.5181], ["B", 0.3224, 0.9109, 0.9491], ["O", 0.9481, 0.6541, 0.6397], ["O", 0.4882, 0.1153, 0.5715], ["O", 0.9763, 0.5499, 0.6981], ["O", 0.4006, 0.7937, 0.7047], ["O", 0.2381, 0.9992, 0.958], ["B", 0.3188, 0.9882, 0.6103], ["O", 0.4359, 0.711, 0.8843], ["O", 0.8368, 0.0137, 0.9572], ["O", 0.6305, 0.6266, 0.4241], ["O", 0.9575, 0.4275, 0.7846], ["O", 0.7805, 0.7664, 0.6242], ["O", 0.6078, 0.4715, 0.5938], ["B", 0.0715, 0.3154, 0.517], ["O", 0.3951, 0.8255, 0.4962], ["O", 0.0173, 0.2951, 0.6574], ["B", 0.6738, 0.0155, 0.7826], ["O", 0.9982, 0.2882, 0.4873], ["O", 0.2705, 0.2079, 0.8358], ["B", 0.3865, 0.0871, 0.5531], ["O", 0.9091, 0.8234, 0.9716], ["B", 0.3587, 0.1712, 0.8595], ["O", 0.6827, 0.9781, 0.7457], ["O", 0.4524, 0.3627, 0.619], ["O", 0.7413, 0.3122, 0.8077], ["O", 0.326, 0.4929, 0.5868], ["O", 0.8828, 0.9886, 0.7243], ["O", 0.7287, 0.9655, 0.8773], ["O", 0.0787, 0.4893, 0.6431], ["O", 0.7433, 0.609, 0.8214], ["O", 0.5512, 0.8857, 0.8974], ["B", 0.6675, 0.5578, 0.7962], ["O", 0.3738, 0.8734, 0.9832], ["B", 0.0081, 0.1766, 0.6509], ["O", 0.1425, 0.6312, 0.4294], ["O", 0.4278, 0.5889, 0.7144], ["O", 0.5949, 0.7134, 0.7072], ["O", 0.1084, 0.0639, 0.4941], ["O", 0.5976, 0.7178, 0.5927], ["O", 0.3107, 0.0145, 0.5716], ["O", 0.5601, 0.1931, 0.9142], ["B", 0.7658, 0.9737, 0.7179], ["B", 0.6653, 0.7899, 0.6158], ["B", 0.3191, 0.0867, 0.675], ["B", 0.2844, 0.4968, 0.9213], ["B", 0.6537, 0.631, 0.4635], ["B", 0.444, 0.2149, 0.9243], ["O", 0.072, 0.9359, 0.6164], ["B", 0.9602, 0.5475, 0.7882], ["O", 0.6853, 0.5281, 0.4806], ["O", 0.9522, 0.2405, 0.9217], ["O", 0.8802, 0.3408, 0.9767], ["O", 0.1083, 0.4256, 0.5268], ["B", 0.3009, 0.3084, 0.6826], ["O", 0.3276, 0.5067, 0.9572], ["O", 0.3825, 0.5359, 0.6511], ["B", 0.9747, 0.6355, 0.8565], ["O", 0.0123, 0.1392, 0.6135], ["O", 0.328, 0.8736, 0.621], ["O", 0.7801, 0.1472, 0.8491], ["O", 0.3152, 0.0812, 0.6355], ["B", 0.5696, 0.2039, 0.4528], ["O", 0.2214, 0.5947, 0.5397], ["B", 0.6797, 0.8258, 0.5039], ["O", 0.8611, 0.286, 0.4382], ["B", 0.8376, 0.6599, 0.625], ["B", 0.1052, 0.3748, 0.6521], ["O", 0.904, 0.9832, 0.4499], ["O", 0.3525, 0.5236, 0.8899], ["O", 0.4455, 0.1025, 0.8429], ["O", 0.1703, 0.4587, 0.9153], ["O", 0.6402, 0.7349, 0.4812], ["B", 0.816, 0.2336, 0.8241], ["O", 0.4877, 0.9509, 0.453], ["O", 0.1186, 0.332, 0.8157], ["O", 0.2812, 0.4548, 0.491], ["B", 0.4509, 0.8197, 0.8988], ["B", 0.9251, 0.9325, 0.9569], ["B", 0.37, 0.511, 0.4712], ["O", 0.6279, 0.8375, 0.5392], ["O", 0.9611, 0.4673, 0.4539], ["B", 0.5631, 0.7488, 0.5565], ["B", 0.3582, 0.1735, 0.4824], ["O", 0.6563, 0.5979, 0.7597], ["O", 0.9899, 0.1055, 0.6816], ["O", 0.0163, 0.8949, 0.6821], ["B", 0.1644, 0.2583, 0.8433], ["O", 0.2611, 0.6899, 0.5984], ["B", 0.6664, 0.2842, 0.5079], ["B", 0.6058, 0.5907, 0.9437], ["O", 0.4734, 0.687, 0.5399], ["O", 0.7861, 0.6346, 0.7068], ["B", 0.6507, 0.1937, 0.9396]]}, "definitions": "The barrier for holes is the channel's valence edge less the insulator's, and that for electrons is the insulator's conduction edge less the channel's. By our own rule, the glass's valence edge passes over one filled level for every 20 anions, which in oxides usually puts it 0.2 to 0.7 eV under the highest, and with nitrogen can put it further. Its conduction edge passes over up to as many empty levels that are spread over fewer than ten atoms.", "run_times": ["r²SCAN and HSE06 on the channel's crystal in our DFT code (8 atoms): 46 s on 16 vCPUs (Intel Xeon).", "melt, quench and vibrations of the glass with PET-MAD, 6 runs (130 atoms): 1,594 to 1,760 s each on 4 vCPUs (Intel Xeon).", "r²SCAN relaxation of the glass in our DFT code, 6 runs (130 atoms): 505 to 1,236 s each on 16 vCPUs (AMD EPYC, Intel Xeon).", "levels of the glass in our DFT code, once with HSE06 and twice with dielectric-dependent PBE0, 6 runs (130 atoms): 222 to 370 s each on 16 vCPUs (AMD EPYC, Intel Xeon).", "melt and quench of the insulator on the channel with PET-MAD, 9 runs (265 atoms): 670 to 4,117 s each on 16 vCPUs (AMD EPYC, Intel Xeon).", "r²SCAN relaxation of the stack in our DFT code, 9 runs (265 atoms): 234 to 648 s each on 16 vCPUs (AMD EPYC, Intel Xeon).", "melt and quench of the insulator on the channel with PET-MAD, with no result as it passed its time limit: 21,604 s on 16 vCPUs (AMD EPYC)."]}